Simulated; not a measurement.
{"formula": "VWAs4", "space_group": "Cm", "property": "relaxed structure and formation energy", "method": {"name": "r²SCAN", "program": "dft", "known_error": "On magnetic metals in our tests, it missed measured formation enthalpies by 0.08 eV per atom and volumes by 2% on average. Its competing phases and elements may have used any of our builds. Put on one zero, their energies agreed within 0.13 meV per atom in nine of ten, but about one magnetic run in fifty ended in another state."}, "notes": ["A learned potential took the relaxation's first steps, and DFT finished it. No distortion of lower symmetry was looked for, except any that an order of spins or orbitals brings, so the crystal may be unstable against one.", "The values with spin–orbit coupling rest on a further run, with no atom moved and the spins started along c. All the others leave it out.", "The hull is built from a list of measured and predicted phases of these elements, in the same method. Most of those were relaxed by a learned potential and then loosely by DFT, which in a few left the potential's cell as it was.", "In our tests the cohesive energies of 22 transition metals missed by 0.4 eV per atom on average, and a compound carries its elements' errors in proportion.", "The states at the Fermi level are averaged over about 0.1 eV.", "A label such as As1 counts that element's sites, in the structure's order.", "The formation energy is relative to bcc V, bcc W and black As (not its usual form).", "Our list of phases has no other structure of this formula, so none was compared.", "r²SCAN can give a metal moments that are too large, or that the real one lacks, and can choose the wrong order."], "structure": {"cell": {"a": 9.1, "b": 3.322, "c": 7.589, "beta": 119.79}, "sites": [["V", "2a", 0, 0, 0], ["W", "2a", 0.3124, 0, 0.3978], ["As", "2a", 0.0139, 0, 0.6723], ["As", "2a", 0.3042, 0, 0.7362], ["As", "2a", 0.5589, 0, 0.3007], ["As", "2a", 0.7516, 0, 0.0934]], "relaxed_in": "r²SCAN", "before_relaxation": {"source": "a calculated one from the Open Quantum Materials Database", "space_group": "Cm", "cell": {"a": 9.164, "b": 3.325, "c": 7.6, "beta": 119.57}, "sites": [["V", "2a", 0, 0, 0], ["W", "2a", 0.309, 0, 0.3939], ["As", "2a", 0.0108, 0, 0.6704], ["As", "2a", 0.3041, 0, 0.7368], ["As", "2a", 0.5555, 0, 0.2984], ["As", "2a", 0.7487, 0, 0.0862]]}}, "values": {"formation_energy_eV_per_atom": -0.265, "energy_above_hull_meV_per_atom": 0, "cohesive_energy_eV_per_atom": 4.29, "band_gap_eV": 0.0, "states_at_fermi_level_per_eV_per_atom": 0.27, "unenhanced_sommerfeld_coefficient_mJ_per_K2_per_mol_of_atoms": 0.64, "density_g_per_cm3": 8.91, "volume_Å3_per_atom": 16.59, "magnetic_order": "ferromagnetic", "kind_of_order_is_decided_in_this_method": true, "net_moment_μB_per_formula_unit": 0.71, "formation_energy_with_spin_orbit_eV_per_atom": -0.256, "band_gap_with_spin_orbit_eV": 0.0, "states_at_fermi_level_with_spin_orbit_per_eV_per_atom": 0.28, "dimensions_of_bonding": 3, "is_polar": true, "nearest_neighbours_Å": {"As–As": 2.44, "V–As": 2.53, "W–As": 2.58}, "neighbours": {"V": "8 As at 2.53 to 2.68 Å, 1 W at 2.94 Å and 2 V at 3.32 Å", "W": "8 As at 2.58 to 2.69 Å, 1 V at 2.94 Å and 2 W at 3.32 Å", "As1": "3 As (1 at 2.44 and 2 at 2.75 Å), 1 V at 2.55 Å and 2 W at 2.58 Å", "As2": "3 As (1 at 2.44 and 2 at 2.75 Å), 2 V at 2.53 Å and 1 W at 2.61 Å", "As3": "3 W (2 at 2.63 and 1 at 2.69 Å), 2 V at 2.65 Å and 3 As (1 at 2.88 and 2 at 2.95 Å)", "As4": "3 V (2 at 2.62 and 1 at 2.68 Å), 2 W at 2.67 Å and 3 As (1 at 2.88 and 2 at 2.95 Å)"}, "lowest_mixture_of_other_formulas": [{"formula": "W2As3", "space_group": "C2/m", "share_of_atoms": 0.417, "formation_energy_eV_per_atom": -0.098, "structure_is_from": "the Materials Project"}, {"formula": "VAs", "space_group": "Cmcm", "share_of_atoms": 0.333, "formation_energy_eV_per_atom": -0.658, "structure_is_from": "the Materials Project"}, {"formula": "As", "share_of_atoms": 0.25}], "energy_above_that_mixture_meV_per_atom": -5}, "notes_on_the_results": {"notes": ["Through its 8 As, V shares faces with 2 V and 1 W, edges with 6 W, and corners with 4 V. Through its 8 As, W shares faces with 1 V and 2 W, edges with 6 V, and corners with 4 W.", "The relaxed crystal is itself among the listed phases, one from OQMD.", "Its electrons could fill whole bands, but these overlap the next by at least 0.90 eV."]}, "run_times": {"relaxation_and_ground_state": ["The learned potential PET-OMat, first guess at the structure, which DFT may not use (6 atoms): 7 s on 4 vCPUs (Intel Xeon).", "r²SCAN single point, 3 runs (6 atoms): from 17 s (108 k-points, spin-polarised) to 33 s (480 k-points, spin-polarised, light settings) on 4 vCPUs (AMD EPYC), summing to 67 s.", "r²SCAN single point, 14 runs (spin-polarised): from 12 s (6 atoms, 540 k-points, light settings) to 1.7 min (24 atoms, 180 k-points, light settings) on 16 vCPUs (AMD EPYC), summing to 8.2 min.", "r²SCAN relaxation, 2 runs (spin-polarised): 31 s (6 atoms, 400 k-points, 7 steps) and 93 s (12 atoms, 640 k-points, 6 steps) on 16 vCPUs (AMD EPYC).", "r²SCAN single point (24 atoms, 168 k-points, spin-polarised, light settings): 3.4 min on 16 vCPUs (AMD EPYC).", "r²SCAN single point with band energies (6 atoms, 1,280 k-points, bands at 614 k-points, spin-polarised): 60 s on 16 vCPUs (AMD EPYC).", "r²SCAN single point with density of states (6 atoms, 225 k-points, 1,800-point k-mesh for the density of states, spin-polarised): 18 s on 16 vCPUs (AMD EPYC).", "r²SCAN+SOC single point with density of states (6 atoms, 225 k-points, 1,800-point k-mesh for the density of states): 3.8 min on 16 vCPUs (AMD EPYC).", "Together these used 5.1 vCPU-hours."]}}